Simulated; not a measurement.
{"formula": "Rb2Hg3S4", "space_group": "Ibam", "property": "point defect", "of": {"defect": "Li on Hg's site", "site": ["Hg", "4a", 0, 0, 0.25]}, "method": {"name": "HSE06 supercell at one k-point, with the atoms held where r²SCAN+rVV10 left them after a search in PBEsol, and corrected for its size", "program": "VASP 6.6.1, with our DFT code for the band gap and the permittivities, and pydefect 0.10.1 for the correction"}, "notes": ["Charges from +1 to −1 were calculated, in a supercell of 54 atoms whose images lie 11.3 Å apart. There, at one mean-value k-point, away from Γ, VASP relaxed eleven defect structures with PBEsol, and then, with r²SCAN+rVV10, the best at each charge that the defect held. A relaxation stops, often at its first step in the second functional, once it is predicted to gain under 4 meV more in the first or 8 meV in the second, and that gain is counted. One that runs out of steps may have up to 50 meV left. The size correction (after Kumagai and Oba) uses a static permittivity of 9 to 28 by axis. Of two sites it is on the one that is lowest at a charge of −1, by 0.08 eV in PBEsol. Its other charges were started only there, and on another site its levels may differ.", "VASP then ran HSE06 on four of the defect's structures and on the perfect cell, with the atoms held. Those are the states that were stable in r²SCAN or might become so, and the hybrid hasn't tested any other charge. The valence-band top is the perfect cell's highest level, moved by r²SCAN's step from its k-point to the true top, and the gap of 2.7 eV is HSE06's by our DFT code. These values leave out spin–orbit coupling, which hardly changes the ground state's gap.", "This Li has no valence electron left to give once the defect's charge is −1, so at +1 the further holes are on the host's atoms. Only the nearest neighbours are listed, so longer bonds may be left out.", "The remaining notes are on the crystal's structure and ground state.", "The gap in r²SCAN+rVV10 is typically 20 to 30% too narrow, by our tests."], "caution": "Some of these results are doubtful; see the notes after them.", "values": {"host_band_gap_eV": 2.73, "stable_charges": [1, -1], "transition_levels": [{"charges": "+1/-1", "above_valence_band_eV": 0.98, "below_conduction_band_eV": 1.75}]}, "structure": {"cell": {"a": 6.2, "b": 11.28, "c": 14.029}, "sites": [["Rb", "8j", 0.2379, 0.3797, 0], ["Hg", "4a", 0, 0, 0.25], ["Hg", "8g", 0, 0.3435, 0.25], ["S", "16k", 0.2256, 0.1316, 0.1354]], "relaxed_in": "r²SCAN+rVV10", "starting_structure": "a calculated one from the Open Quantum Materials Database"}, "ground_state": {"method": "r²SCAN+rVV10", "program": "our DFT code", "energy_above_hull_meV_per_atom": 0, "magnetic_order": "none"}, "notes_on_the_results": {"notes": ["As the Fermi level rises through the gap, the defect's charge goes from +1 to −1. (+1/−1) lies 0.98 eV above the valence-band top and 1.75 eV below the conduction-band bottom. It takes more than one electron at once (negative U), and there the charge 0 lies 0.63 eV higher.", "Counting from the valence-band top, the study from r²SCAN+rVV10's energies, in the same gap, has (+1/−1) at 0.81 eV.", "At a charge of −1, it has 4 S at 2.51 Å, where Hg had 4 S at 2.60 Å. At a charge of +1, it has 4 S at 2.38 Å, where Hg had 4 S at 2.60 Å, and lies 0.6 Å off the site, and 2 S atoms have moved 1.1 Å towards the defect's site, and two S have formed a bond of 2.12 Å.", "HSE06 often makes so wide a gap too narrow, by a few tenths of an eV or, in the widest, by over 2 eV, so levels may lie further from one edge or both than is given, and one just inside the true gap may be missed."], "on_the_method": {"known_error": "Only two deep acceptors' levels were checked, which were 0.06 and 0.13 eV deeper than measured."}}, "run_times": {"this_property": ["Our DFT code, r²SCAN single point, 2 runs (18 atoms): 13 s (24 k-points) and 29 s (80 k-points) on 4 vCPUs (Intel Xeon).", "Our DFT code, r²SCAN single point with band energies, 2 runs (18 atoms, 24 k-points): 11 s (bands at 33 k-points) and 16 s (bands at 59 k-points) on 16 vCPUs (Intel Xeon).", "Our DFT code, r²SCAN single point with band energies (18 atoms, 45 k-points, bands at 4 k-points): 19 s on 4 vCPUs (Intel Xeon).", "Our DFT code, HSE06 single point with band energies (18 atoms, 24 k-points, bands at 2 k-points): 3.3 min on 16 vCPUs (Intel Xeon).", "Our DFT code, r²SCAN DFPT Γ-point phonons, permittivity and Born charges with their ground state (18 atoms, 45 k-points, further k-points of its own for the field's response): 2.4 min on 16 vCPUs (Intel Xeon).", "pydefect, finite-size charge corrections, 18 runs: 2 to 3 s each on 4 vCPUs, summing to 40 s.", "Its runs, timed or not, include those on the perfect crystal, and the semilocal search for the defect's structures."]}}